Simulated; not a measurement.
{"fragment": "Si3H8", "formula": "Si3H8", "covered_by": "(EtCp)*, 3 in the cell, or 1.9 a nm²", "abbreviations": {"EtCp": "ethylcyclopentadienyl, C7H9"}, "face": "NiSi(111)", "about": "Part of a network of reactions for the thermal atomic layer deposition of NiSi on itself. The slab was cut from the crystal at rev-vdW-DF2's lattice (a = 5.156, b = 3.364, c = 5.600 Å), and is 8.2 Å thick, with its lowest 57% of atoms held and Ni and Si outermost. In rev-vdW-DF2 it had the lowest surface energy, by only 1 to 3%, of 39 endings of 9 low-index faces that aren't polar, each in its smallest cell, at chemical potentials midway between those of the film's equilibria with its two neighbouring solids. In rev-vdW-DF2's tests of this slab with Cl, CO and an adatom, a finer k-mesh than the energies' moved an energy of adsorption by up to 0.01 eV (0.8%), a wider cell (where the site was the same) by 0.009 eV (0.7%), and more held layers by 0.03 eV (2.3%), where the percentages are of those energies' mean size.", "method": "Plane-wave PAW DFT in our DFT code. rev-vdW-DF2 made the structures and vibrations, from starts that learned potentials proposed, and r²SCAN+rVV10, optB88-vdW and RPBE are single points on those structures. optB88-vdW is close kin to rev-vdW-DF2, so their agreement shows little. RPBE has no dispersion, so it binds large fragments too weakly, to the slab and to each other. A star marks what is adsorbed. Energies are electronic, with no zero-point energy unless they say so. PET-MAD ran with D3 dispersion. The slab is Ni56Si64, with its lowest 68 atoms held, in a cell of 1.54 nm² by 27.5 Å, with a dipole correction. Its k-mesh is 2×2 shifted for structures and 3×3 shifted for energies, which are extrapolated from a Gaussian smearing of 0.2 eV. Each energy had a search for lower electronic states. rev-vdW-DF2's also tested for a magnet, and the other methods have spin only where it found one. In a bond or a structure the slab's atoms are marked (s) and the layer's (l), and z is from the slab's highest atom under the layer alone. Atoms count as bonded within 1.22 times the sum of their covalent radii plus 0.1 Å, and hollows of different stacking aren't told apart. Wavenumbers are with the slab held still, so by the reduced mass the stretch of a bond to one of its atoms is too low, by up to about half where that atom is much the lighter. The layer is held still too, so the stretch of a heavy atom's bond to one of its light atoms can be several times too low. The layer's copies are spectators, and whatever the equation names is added to them. Every structure has that same count, which stay whole on the slab but are arranged anew, and its energy is taken against the layer alone, as its own search arranged it, which needn't be the lowest way. What is added can squeeze the spectators into the rest of a small cell, which can cost more than on a wide face at this coverage. Only a metal atom that is added, bare or in a complex, may bond to spectators, and not if one of its ligands is their like. Any other bond to one counts as another species, and so as another step. Whether such a layer would form, or last at a process's temperature, isn't tested here.", "the_layer_alone_in_rev-vdW-DF2": {"copies_by_their_bonds": {"C to 1 Si (×3)": 3}}, "known_errors": ["Against 9 binding energies of H, O and small molecules on Ru, Rh and Ir, derived from measurements, the mean absolute error was 0.33 eV (29% of the mean size) in rev-vdW-DF2, 0.49 (43%) in r²SCAN+rVV10, 0.33 (29%) in optB88-vdW and 0.29 (25%) in RPBE. In rev-vdW-DF2, all of them were too strong. RPBE's error is mostly that of NH₃ and two alkanes, which it binds too weakly or not at all. In rev-vdW-DF2, 7 differences between them of over 0.2 eV (0.61 on average) were 25% off, and 100% had the right sign. So rev-vdW-DF2 missed our pass mark (0.2 eV and 25%, with differences under 50% off and 85% right in sign). Trends between faces are barely tested. No measured case had a halogen, a precursor or a large ligand, or was on Mo or a compound.", "That check is of clean faces. Among spectators only two values were checked, water's binding among O on Ru and CO's barrier to burning among O on Rh (with 0.44 of a layer, against the measured 0.5), and the mean absolute error was 0.18 eV (20% of the mean size) in rev-vdW-DF2, 0.33 (37%) in r²SCAN+rVV10, 0.18 (21%) in optB88-vdW and 0.27 (30%) in RPBE. These are too few for a pass.", "A lower arrangement may exist. A fragment that is no step's reactant has seldom had such a start.", "Of 161 random states and tops on covered faces, a search twice as long from another seed found one lower by over 0.1 eV for 29 (18%), by 1.12 eV at most, and only a higher one for 25. It found one for 1 of the 2 that had none.", "In 14 random cases with no spin in the narrower cells, VASP's r²SCAN+rVV10 gave the saddles' heights over their two ends within 0.008 eV of this program's on average (1.0% of their mean size), and 0.04 eV at worst."], "search": "The learned potential PET-MAD relaxed 56 starts, and then 32 changes to the lowest. The starts brought the free molecule down onto the layer or into a hole in it, or took its poses from the clean face, so a lower form may lie behind a barrier. Some were set aside, as it broke up (1 start). Another learned potential relaxed the lowest again. DFT relaxed 5 of the proposed structures.", "reaction": "Si3H8(g) → Si3H8*", "its_energy_eV": {"covered": {"rev-vdW-DF2": -0.63, "r²SCAN+rVV10": -0.79, "optB88-vdW": -0.63, "RPBE": 0.79, "range": "1.58 eV, 223% of their mean size (0.16 eV without RPBE)", "signs": "differ, but only by RPBE's"}}, "entrance": "PET-MAD pressed the molecule through the layer onto the slab and lifted it off in several ways, and DFT relaxed only the highest point of the lowest one or two, with the height of its centre held and springs that keep its bonds from stretching far, which can raise it. A point whose layer then moved by over 0.8 Å is passed over, so the easiest way in may be lower. It lay 6.7 Å from the slab, and at -0.12 eV against the free molecule in rev-vdW-DF2. So no clear barrier over the gas was seen, but the potential may hide one further in. The layer moved by up to 0.8 Å in that relaxation, so a point further in may lie higher.", "in_rev-vdW-DF2": {"bonded": "Si to 1 Ni and 1 Si; H to 1 Si; H to 1 Ni", "bonds_to_the_slab_Å": {"Si5–Ni(s)": [2.32], "Si5–Si(s)": [2.52], "H6–Si(s)": [1.8], "H7–Ni(s)": [1.53]}, "own_bonds_Å": {"Si1–H2": 1.5, "Si1–H3": 1.49, "Si1–H4": 1.49, "Si1–Si5": 2.37, "Si5–H6": 1.65, "Si5–H7": 1.79, "Si5–Si8": 2.36, "Si8–H9": 1.5, "Si8–H10": 1.49, "Si8–H11": 1.5}, "bader_charge_e": -0.18, "bader_charges_e": {"Si1": 2.01, "Si5": 0.7, "Si8": 1.95}, "work_function_eV": {"the_layer_alone": 3.83, "with_it": 3.83}, "wavenumbers_cm-1": "49 64 85 93 114 145 171 190 197 291 384 419 428 478 488 508 573 715 813 827 887 900 904 917 925 1395 1705 2098 2127 2141 2160 2165 2175", "to_the_nearest_spectators_Å": ["H7–H(l) 2.12", "H3–H(l) 2.13", "H10–H(l) 2.38"], "structure_Å": "Si1 0.00 0.00 3.10; H2 0.30 0.04 4.57; H3 -1.09 -1.00 2.87; H4 -0.48 1.35 2.68; Si5 1.96 -0.75 2.00; H6 2.65 0.67 1.51; H7 1.74 -2.41 1.39; Si8 3.61 -1.29 3.59; H9 3.39 -2.68 4.08; H10 4.99 -1.19 3.04; H11 3.50 -0.35 4.75; Ni(s) 1.75 -1.85 -0.03; Si(s) 3.09 0.04 -0.12; H(l) 1.66 -4.33 2.30; H(l) -2.93 -1.89 2.28; H(l) 6.04 0.93 2.84"}, "notes": ["So that value says nothing of the layer's effect, and isn't given."], "run_times": ["a search for a fragment's layers with the learned potential PET-MAD (200 atoms): 2,948 s on 16 vCPUs (AMD EPYC).", "anneals by molecular dynamics, and relaxations with a learned potential, and not DFT (168 atoms): 89 s on one shared H100.", "relaxations with a learned potential, and not DFT, 2 runs (168 to 179 atoms): 2 to 3 s each on one shared H100.", "rev-vdW-DF2 relaxation of a slab in our DFT code, 9 runs (168 to 179 atoms): 301 to 1,126 s each on 16 vCPUs (AMD EPYC, Intel Xeon).", "rev-vdW-DF2 single point on a slab in our DFT code, with a search for lower electronic states, 5 runs (168 to 179 atoms): 46 to 1,827 s each on 16 vCPUs (AMD EPYC, Intel Xeon).", "a search for a fragment's poses with the learned potential PET-MAD (131 atoms): 1,126 s on 16 vCPUs (AMD EPYC).", "a search for a fragment's poses among spectators with the learned potential PET-MAD (179 atoms): 2,167 s on 16 vCPUs (Intel Xeon).", "r²SCAN+rVV10 single point on a slab in our DFT code, with a search for lower electronic states, 4 runs (168 to 179 atoms): 329 to 475 s each on 16 vCPUs (AMD EPYC).", "optB88-vdW single point on a slab in our DFT code, with a search for lower electronic states, 4 runs (168 to 179 atoms): 131 to 266 s each on 16 vCPUs (AMD EPYC, Intel Xeon).", "RPBE single point on a slab in our DFT code, with a search for lower electronic states, 4 runs (168 to 179 atoms): 120 to 228 s each on 16 vCPUs (AMD EPYC, Intel Xeon).", "rev-vdW-DF2 force constants of an adsorbate by finite differences in our DFT code, 2 runs (179 atoms): 1,263 to 2,270 s each on 16 vCPUs (Intel Xeon).", "rev-vdW-DF2 relaxation with a molecule's height held in our DFT code, with the learned potential PET-MAD choosing the steps, 2 runs (179 atoms): 210 to 441 s each on 16 vCPUs (AMD EPYC, Intel Xeon).", "a run of our DFT code that needed more memory (179 atoms): 598 s on 16 vCPUs (Intel Xeon).", "rev-vdW-DF2 single point on a slab in our DFT code, with a search for lower electronic states (179 atoms): 590 s on 32 vCPUs (Intel Xeon)."]}